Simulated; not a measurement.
{"formula": "Sr3CuFe2O8", "space_group": "Pmm2", "property": "relaxed structure and formation energy", "method": {"name": "r²SCAN+U (U = 2.5 eV on Fe)", "program": "dft", "known_error": "On oxides and halides with a U in our tests, it missed measured formation enthalpies by 0.03 eV per atom and volumes by 1% on average. Its competing phases and elements may have used one too. Put on one zero, their energies agreed within 0.13 meV per atom in nine of ten, but about one magnetic run in fifty ended in another state."}, "notes": ["A learned potential took the relaxation's first steps, and DFT finished it. No distortion of lower symmetry was looked for, except any that an order of spins or orbitals brings, so the crystal may be unstable against one.", "The hull is built from a list of measured and predicted phases of these elements, in the same method. Most of those were relaxed by a learned potential and then loosely by DFT, which in a few left the potential's cell as it was.", "The energies of the metals with a U, and of O₂, F₂ and Cl₂, each have a shift that is fitted to measured formation enthalpies.", "The states at the Fermi level are averaged over about 0.1 eV.", "A label such as Sr1 counts that element's sites, in the structure's order.", "The formation energy is relative to fcc Sr (ferromagnetic in r²SCAN, unlike the real metal; the moments lower that metal by about 8 meV per Sr atom), fcc Cu, Fe's fitted energy and O₂'s fitted energy.", "Our list of phases has no other structure of this formula, so none was compared.", "r²SCAN binds monovalent Cu in oxides too weakly against divalent Cu and the metal, by about 0.1 eV for each Cu atom in our test against measurement. So it makes Cu₂O unstable against CuO and Cu, though the real one is stable.", "r²SCAN+U can choose the wrong magnetic order, or give one to a crystal that really has none."], "caution": "Some of these results are doubtful; see the notes after them.", "values": {"formation_energy_eV_per_atom": -2.174, "energy_above_hull_meV_per_atom": 22, "band_gap_eV": 0.0, "states_at_fermi_level_per_eV_per_atom": 0.1, "unenhanced_sommerfeld_coefficient_mJ_per_K2_per_mol_of_atoms": 0.24, "density_g_per_cm3": 5.53, "volume_Å3_per_atom": 12.15, "magnetic_order": "antiferromagnetic", "kind_of_order_is_decided_in_this_method": true, "net_moment_μB_per_formula_unit": 0.0, "dimensions_of_bonding": 3, "is_polar": true, "nearest_neighbours_Å": {"Cu–O": 1.85, "Fe–O": 1.88, "Sr–O": 2.65}, "neighbours": {"Sr1": "12 O at 2.69 to 2.79 Å [SrO₁₂ cuboctahedron]", "Sr2": "10 O at 2.65 to 2.87 Å", "Cu": "4 O (2 at 1.85 and 2 at 1.92 Å) [CuO₄ square]", "Fe": "6 O at 1.88 to 2.08 Å [FeO₆ octahedron, uneven bonds]", "O1": "2 Cu at 1.92 Å (173° apart) and 4 Sr (2 at 2.68 and 2 at 2.87 Å)", "O2, O3 and O4": "2 Fe at 1.88 to 1.96 Å (176 to 180° apart) and 4 Sr at 2.65 to 2.79 Å", "O5": "1 Cu at 1.85 Å, 1 Fe at 2.08 Å (Cu–O–Fe 178°) and 4 Sr (2 at 2.68 and 2 at 2.71 Å)"}, "shortest_distances_of_other_pairs_Å": {"Sr–Fe": 3.29, "Sr–Cu": 3.36, "Sr–Sr": 3.76, "Cu–Cu": 3.76, "Fe–Fe": 3.76, "Cu–Fe": 3.93}, "lowest_mixture_of_other_formulas": [{"formula": "Sr12Fe8O27", "space_group": "P-1", "share_of_atoms": 0.42, "formation_energy_eV_per_atom": -2.442, "structure_is_from": "the Materials Project"}, {"formula": "SrCu2O4", "space_group": "I4_1/a", "share_of_atoms": 0.25, "formation_energy_eV_per_atom": -1.552, "structure_is_by_analogy": true}, {"formula": "Sr4Fe4O11", "space_group": "Cmmm", "share_of_atoms": 0.17, "formation_energy_eV_per_atom": -2.33, "structure_is_from": "the Materials Project"}, {"formula": "Sr2Fe2O5", "space_group": "Ima2", "share_of_atoms": 0.161, "formation_energy_eV_per_atom": -2.415}], "energy_above_that_mixture_meV_per_atom": 22}, "structure": {"cell": {"a": 3.84, "b": 11.77, "c": 3.764}, "sites": [["Sr", "1a", 0, 0, 0], ["Sr", "2g", 0, 0.3271, 0.0011], ["Cu", "1d", 0.5, 0.5, 0.507], ["Fe", "2h", 0.5, 0.1663, 0.5], ["O", "1b", 0, 0.5, 0.537], ["O", "1c", 0.5, 0, 0.4997], ["O", "2g", 0, 0.1684, 0.5011], ["O", "2h", 0.5, 0.1715, 0.9999], ["O", "2h", 0.5, 0.3431, 0.4946]], "relaxed_in": "r²SCAN+U (U = 2.5 eV on Fe)", "before_relaxation": {"source": "a calculated one, made by putting other elements into a structure from the Materials Project or the Crystallography Open Database and relaxing it with the learned potential PET-OMat", "space_group": "Pmm2", "cell": {"a": 3.892, "b": 11.861, "c": 3.848}, "sites": [["Sr", "1a", 0, 0, 0], ["Sr", "2g", 0, 0.3234, 0.0014], ["Cu", "1d", 0.5, 0.5, 0.5165], ["Fe", "2h", 0.5, 0.1664, 0.5], ["O", "1b", 0, 0.5, 0.584], ["O", "1c", 0.5, 0, 0.4993], ["O", "2g", 0, 0.168, 0.5026], ["O", "2h", 0.5, 0.1709, 0.9998], ["O", "2h", 0.5, 0.3433, 0.4854]]}}, "notes_on_the_results": {"notes": ["Through its 12 O, Sr1 shares faces with 6 Sr and 8 Fe, and corners with 12 Sr. Through its 10 O, Sr2 shares faces with 5 Sr and 4 Fe, edges with 1 Sr and 4 Cu, and corners with 10 Sr. Through its 4 O, Cu shares edges with 8 Sr, and corners with 2 Cu (Cu–O–Cu 173°) and 2 Fe. Through its 6 O, Fe shares faces with 8 Sr, and corners with 1 Cu and 5 Fe (Fe–O–Fe 176 to 180°).", "Against the structure on which the magnetic orders were first compared, the lowest one's relaxation strains the crystal by up to 1.4% and shifts atoms by up to 0.13 Å.", "Occupations of the d shells' natural orbitals, out of 1 for each spin, with U = 2.5 eV on Fe: Fe, majority 1.00 × 3, 0.94, 0.84 and minority 0.30, 0.29, 0.16, 0.15 × 2.", "The electrons with a U may settle in several states, and this is the lowest that a search found in this cell.", "The crystal comes out as a metal with its U, which suits insulators: a U favours moments, and an order of charges or orbitals that would open a gap can be missed."]}, "run_times": {"relaxation_and_ground_state": ["r²SCAN+U single point, 9 runs (14 atoms, spin-polarised): from 16 s (32 k-points, light settings) to 36 s (128 k-points, light settings) on 4 vCPUs (AMD EPYC), summing to 4.0 min.", "r²SCAN+U single point, 12 runs (spin-polarised, light settings): from 13 s (14 atoms, 120 k-points) to 50 s (56 atoms, 32 k-points) on 16 vCPUs (AMD EPYC), summing to 4.3 min.", "r²SCAN+U search for the lowest filling of the orbitals, 2 runs (14 atoms, 18 k-points, spin-polarised, light settings): 15 to 17 s each on 4 vCPUs (AMD EPYC).", "r²SCAN+U relaxation, 8 runs (spin-polarised): from 30 s (14 atoms, 240 k-points, 6 steps) to 2.1 min (28 atoms, 308 k-points, 5 steps) on 16 vCPUs (AMD EPYC), summing to 9.7 min.", "r²SCAN+U single point (14 atoms, 120 k-points, light settings): 38 s on 4 vCPUs (AMD EPYC).", "r²SCAN+U single point with band energies (14 atoms, 616 k-points, bands at 326 k-points, spin-polarised): 85 s on 16 vCPUs (AMD EPYC).", "Together these used 4.5 vCPU-hours."]}}